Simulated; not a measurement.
{"formula": "MnTiO3", "space_group": "Cmcm", "property": "magnetic ground state among collinear orders", "method": {"name": "r²SCAN+U (U = 1.7 eV on Mn and 1.4 eV on Ti)", "program": "dft", "known_error": "On oxides and halides with a U in our tests, it told rightly whether a magnet has a net moment or is an antiferromagnet in 158 of 184, missed measured ordered moments by 0.3 μB on average, and gave an order to 10 of 11 that really have none. Its competing phases and elements may have used any of our builds. Put on one zero, their energies agreed within 0.13 meV per atom in nine of ten, but about one magnetic run in fifty ended in another state."}, "notes": ["The moments are spins alone, and a site's is that within a sphere whose radius is about 0.4 of its atom's shortest bond.", "A label such as O2 counts that element's sites, in the structure's order.", "In our tests on oxides of divalent Mn or Ni, the gap in r²SCAN with a U was mostly too narrow, by up to 1.8 eV."], "caution": "Some of these results are doubtful; see the notes after them.", "values": {"magnetic_order": "antiferromagnetic", "kind_of_order_is_decided_in_this_method": true, "net_moment_μB_per_formula_unit": 0.0, "site_moments_μB": {"Mn": [4.0, -4.0], "O2": [0.05, -0.05]}, "list_of_orders": [{"order": "the ground state's order (spins opposed in none of the Mn–Mn pairs at 3.25 Å, all at 5.13 Å and none at 5.41 Å)", "energy_meV_per_magnetic_atom": -7.2}, {"order": "spins opposed in all of the Mn–Mn pairs at 3.25 Å, all at 5.13 Å and none at 5.41 Å", "energy_meV_per_magnetic_atom": -6.1}, {"order": "spins opposed in none of the Mn–Mn pairs at 3.25 Å, half at 5.13 Å and all at 5.41 Å", "energy_meV_per_magnetic_atom": -4.0}, {"order": "spins opposed in half of the Mn–Mn pairs at 3.25 Å, half at 5.13 Å and all at 5.41 Å", "energy_meV_per_magnetic_atom": -3.9}, {"order": "parallel spins", "energy_meV_per_magnetic_atom": 0}]}, "structure": {"cell": {"a": 5.413, "b": 10.552, "c": 5.358}, "sites": [["Mn", "4c", 0, 0.087, 0.25], ["Ti", "4c", 0, 0.4352, 0.25], ["O", "4c", 0, 0.2733, 0.25], ["O", "8e", 0.2652, 0, 0]], "relaxed_in": "r²SCAN+U (U = 1.7 eV on Mn and 1.4 eV on Ti)", "starting_structure": "a calculated one from the Open Quantum Materials Database"}, "ground_state": {"method": "r²SCAN+U", "program": "dft", "energy_above_hull_meV_per_atom": 86}, "notes_on_the_results": {"notes": ["By their coarse meshes of k-points, the list's energies can be several meV off.", "The crystal lies 86 meV per atom above another structure of this formula, a measured one (COD 9007384) in space group R-3.", "Spins are parallel out to 3.25 Å, and opposed in all of the Mn–Mn pairs at 5.13 Å and in none at 5.36 Å. The spins form alternating (100) layers, 2.7 Å apart.", "This is the lowest state found from nine collinear starts. The list's distances and energies, per Mn, are from rougher runs with fewer k-points, on the structure relaxed from parallel spins. With the full k-points, and relaxed only where that promised a gain, this state lies 7.2 meV per Mn below parallel spins. Relaxing this order promised next to no gain, so its structure is the one to which the parallel start relaxed. In rougher runs, whose k-points may differ, another magnetic order lies only 1.2 meV per Mn above the one that is given, and has a gap in r²SCAN+U that is about 0.4 eV wider. The list leaves out further states, from −3.4 up."]}}